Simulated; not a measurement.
{"formula": "CaSe", "space_group": "P6_3/mmc", "property": "orbital make-up of the electronic states", "method": {"name": "r²SCAN+rVV10, with Löwdin's projections of the states", "program": "our DFT code", "known_error": "In our tests on 61 crystals, our DFT code and VASP agreed within 0.05 eV on a centre and 1 point on a share nine times in ten, but another choice of orbitals often changes a share by 10 to 60% of itself, and typically moves a centre by 0.1 eV, or by 0.3 for an early metal's d and 0.7 for a metal's p."}, "notes": ["Our DFT code projects the states on free atoms' orbitals, made orthogonal by Löwdin's method, and our own script averages over energy, so counts and shares are approximate.", "A shell's centre is the mean energy of the middle 80% of its filled states, over all its element's atoms, and its marks are the means around their 10% and 90% points. Its count includes its share of the bonds, so a formally empty shell has one too.", "Energies are from the valence-band top, and states are counted down to −17 eV. A shell may have gaps between its marks, so its centre is a mean and needn't be a level. Weight in a distant band can pull a mark far out, and the centre too.", "The shares of the highest filled and the lowest empty state are means over any states that are degenerate with them. Those within 0.3 eV can differ, since a flatter band nearby can outweigh that state.", "The rest of the states lies in shells that aren't named, such as most elements' outer s, or in no orbital, as between the atoms. Most metals' empty p shells aren't projected on, so their neighbours' counts and shares take in part of that weight.", "The empty d shell of Ca is projected on for the shares, and not for the counts.", "The d shell of Ca is wide enough to take in part of the neighbours' states, so its weight in the filled states can be too high.", "These states are calculated without spin–orbit coupling, which would split Se 4p.", "The remaining notes are on the crystal's structure and ground state.", "The gap in r²SCAN+rVV10 is typically 20 to 30% too narrow, by our tests."], "values": {"filled_shells": {"Se 4p": {"electrons_per_atom": 5.4, "centre_eV": -1.66, "lower_mark_eV": -2.8, "upper_mark_eV": -0.8}}, "shares_within_0.3_eV_of_the_valence_band_top_percent": {"Se 4p": 94, "Ca 3d": 4, "the rest": 1}, "shares_within_0.3_eV_of_the_conduction_band_bottom_percent": {"Ca 3d": 91, "Se 4p": 2, "the rest": 8}, "shares_of_the_highest_filled_state_percent": {"Se 4p": 99, "the rest": 1}, "shares_of_the_lowest_empty_state_percent": {"Ca 3d": 91, "the rest": 9}}, "structure": {"cell": {"a": 4.111, "c": 7.138}, "sites": [["Ca", "2a", 0, 0, 0], ["Se", "2c", "1/3", "2/3", 0.25]], "relaxed_in": "r²SCAN+rVV10", "starting_structure": "a calculated one from the Alexandria database"}, "ground_state": {"method": "r²SCAN+rVV10", "program": "our DFT code", "energy_above_hull_meV_per_atom": 79, "magnetic_order": "none"}, "notes_on_the_results": {"notes": ["The remaining notes are on the crystal's structure and ground state.", "The crystal lies 79 meV per atom above another structure of this formula, a measured one (COD 9008607) in space group Fm-3m."]}, "run_times": {"this_property": ["Our DFT code, r²SCAN+rVV10 single point with density of states, 2 runs (4 atoms, 196 k-points, 2,048-point k-mesh for the density of states): 12 s each on 4 vCPUs (AMD EPYC).", "Of these, the runs added for the analysis of the shells (methods run: r²SCAN+rVV10) used 48 vCPU-seconds.", "Of these, the runs added for the analysis of the band edges (methods run: r²SCAN+rVV10) used 48 vCPU-seconds.", "A calculation may also rest on runs that weren't added for it."]}}